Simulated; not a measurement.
{"what": "The passage of one Sr atom through monolayer 1H-MoS₂ with a 21.8° tilt boundary of pentagons and heptagons, with S–S bonds.", "series": ["Metals through monolayer 1H-MoS₂ with a 21.8° tilt boundary of pentagons and heptagons, with S–S bonds (the metal changes)", "Sr through openings in monolayer 1H-MoS₂ (the opening changes)"], "method": "Plane-wave PAW DFT in our DFT code, with a smooth cutoff about 450 eV, Gaussian smearing of 0.01 eV, a dipole correction and a search for lower electronic states at each minimum and top. Structures, and every value that names no other method, are from r²SCAN+rVV10 on Γ alone, at its own lattice constant. The values of HSE06+rVV10, rev-vdW-DF2, RPBE are single points at those structures, and not their own minima or saddles. HSE06's rVV10 has our DFT code's own fitted damping. RPBE has no dispersion. Each value under energies includes the change that r²SCAN+rVV10 gave on a Γ-centred 3×3 k-mesh. The periodic cell is neutral, with one guest, and the sheet free-standing, with no substrate, metal film or field. Energies are static, with no zero-point or thermal terms, and with collinear spin and no spin–orbit coupling.", "search": "The learned potential PET-MAD-S 1.6 proposed the structures: it dropped the atom on up to ten spots of each face (or of one, where they're alike) and put it at 16 random places in the sheet, all within 2.6 Å of the defect's middle, and relaxed 5 ways through, of which 1 had its minima relaxed in DFT. The minima and tops given here were then relaxed in r²SCAN+rVV10, with every atom free and the cell fixed, the tops by a climbing elastic band. The atom was also dropped into the widest channel in r²SCAN+rVV10 itself. The path is the lowest over all those hops, which may be joined through copies by symmetry. Hops that looked far lower than the highest weren't climbed. No path was tried on which the atom stays behind in place of one of the sheet's, so a lower route may exist.", "lab_check": "The barriers are unchecked, as we found no measured one for a metal's passage through a known opening. Against related measurements, mostly on supported sheets or bulk crystals, r²SCAN+rVV10 missed two of our marks. Taking a top under the free atom's energy plus 0.3 eV as passable, it gave 4 of 5 reported outcomes (3 of them inferred with DFT's help), but not the only one that was blocked, Au at bilayer silica. For K on graphene it gave a binding 46% (0.46 eV) stronger, and a height just over 7% lower, than those on graphite, against marks of 25% and 7%. It met our marks on 6 bond lengths in graphene's holes (1.2% off on average; 4 are EXAFS fits of N-doped carbon powders) and on adatoms' sites and magnetism (5 of 6 right, but not Co's site).", "known_errors": "The search can miss a lower path or minimum. A second one, with other random starts and twice the effort, moved 5 of 58 random cases' barriers by over 0.1 eV: one down by 0.4 eV (53%), and four up by 8 to 14%. Another learned potential led DFT to a barrier over 0.1 eV lower in 2 of 27 (by 4 to 5%), and to such a deeper minimum in 1 of 28 (by 7% of its binding). Cells about twice as large moved 10 barriers by 0.05 eV on average (1.5% of their mean, but 45% of the smallest), and their binding energies by up to 7%, though the cases that depend most on the k-mesh weren't among them. In 4 cases VASP, on the same structures, differed by up to 0.02 eV in the barrier (at most 8%) and up to 0.13 eV in the binding energy (29% of that one).", "definitions": "A minimum counts if the guest has pulled none of the sheet's atoms from its place and lies within 3.4 Å of the defect's axis, or else only where no other was found. A landing is the lowest such one that an atom dropped from that side relaxed into, which can lie within the sheet, or at which the proposed paths stopped at over 2.1 Å from the middle on that side, if the way from there has the same top. A barrier is the path's top over that landing, so it leaves out the energy to get away again afterwards. The binding energy is the free atom's and the empty sheet's, less that of the deepest minimum that counts, which needn't lie on the path. A height is over the sheet's middle plane, as that lies about the atom. The solid metal is fcc Sr.", "empty_sheet": {"cell": "Mo40S80", "unstrained_lattice_constant_A": 3.172, "faces_are_alike": true, "widest_straight_channel_radius_to_the_nuclei_A": 2.02, "cell_moment_muB": {"r²SCAN+rVV10": 0.0, "HSE06+rVV10": 0.0, "rev-vdW-DF2": 0.0, "RPBE": 0.0}, "highest_filled_and_lowest_empty_level_from_the_upper_vacuum_eV": {"r²SCAN+rVV10": [-5.43, -5.31], "HSE06+rVV10": [-5.77, -5.17]}, "about": "The cell holds two opposed boundaries, 10.5 Å apart, and its sides were relaxed before the guest came. The second has the other element's like bonds, and the levels can be its."}, "free_atom_moment_muB": {"r²SCAN+rVV10": 0.0, "HSE06+rVV10": 0.0, "rev-vdW-DF2": 0.0, "RPBE": 0.0}, "energies": {"barrier_from_above_eV": {"r²SCAN+rVV10": 4.75, "HSE06+rVV10": 4.44, "rev-vdW-DF2": 4.51, "RPBE": 4.91}, "binding_energy_eV": {"r²SCAN+rVV10": 4.4, "HSE06+rVV10": 4.3, "rev-vdW-DF2": 3.77, "RPBE": 3.07}, "top_over_the_free_atom_eV": {"r²SCAN+rVV10": 0.35, "HSE06+rVV10": 0.14, "rev-vdW-DF2": 0.74, "RPBE": 1.84}, "deepest_minimum_over_the_solid_metal_eV": {"r²SCAN+rVV10": -2.42}, "top_over_the_solid_metal_eV": {"r²SCAN+rVV10": 2.33}, "deepest_minimum_over_an_adatom_on_the_perfect_sheet_eV": {"r²SCAN+rVV10": -2.64, "HSE06+rVV10": -2.72, "rev-vdW-DF2": -2.46, "RPBE": -2.37}, "top_over_an_adatom_on_the_perfect_sheet_eV": {"r²SCAN+rVV10": 2.11, "HSE06+rVV10": 1.72, "rev-vdW-DF2": 2.04, "RPBE": 2.54}}, "agreement": {"barrier_from_above": "The 4 functionals span 0.47 eV (10% of r²SCAN+rVV10's value), and agree on the sign.", "binding_energy": "The 4 functionals span 1.33 eV (30% of r²SCAN+rVV10's value), and agree on the sign.", "top_over_the_free_atom": "The 4 functionals span 1.70 eV (486% of r²SCAN+rVV10's value), and agree on the sign."}, "rates": {"about": "log₁₀ of the passages a second of an atom at the upper landing, by Arrhenius's law with an assumed, and not calculated, attempt frequency of 10¹³ per second. It leaves out getting away on the far side, and the atom's leaving by easier ways.", "at_100_C": {"r²SCAN+rVV10": -51.2, "HSE06+rVV10": -47.0, "rev-vdW-DF2": -47.9, "RPBE": -53.3, "spread_in_decades": 6.3}, "at_400_C": {"r²SCAN+rVV10": -22.6, "HSE06+rVV10": -20.2, "rev-vdW-DF2": -20.8, "RPBE": -23.8, "spread_in_decades": 3.5}}, "landing_from_above": {"height_A": 3.24, "nearest_neighbours_A": {"S": [2.79, 2.79, 2.81, 2.81]}, "guest_hirshfeld_moment_muB": 0.0, "guest_bader_charge_e": 1.58, "largest_move_of_a_sheet_atom_A": 0.18, "cell_moment_muB": {"r²SCAN+rVV10": 2.0, "HSE06+rVV10": 2.0, "rev-vdW-DF2": 1.93, "RPBE": 2.0}, "about_the_moments": "On the finer k-mesh r²SCAN+rVV10 gives the cell 0.0 μB, so these moments, and the splitting of any levels, come partly from the coarser one.", "highest_filled_and_lowest_empty_level_from_the_upper_vacuum_eV": {"r²SCAN+rVV10": [-4.77, -4.71], "HSE06+rVV10": [-5.07, -4.69]}}, "top_of_the_path": {"height_A": 0.0, "nearest_neighbours_A": {"S": [2.69, 2.69, 2.69, 2.69, 2.96, 2.96, 2.96, 2.96], "Mo": [2.77, 2.77, 2.78, 3.46]}, "guest_hirshfeld_moment_muB": 0.1, "guest_bader_charge_e": 1.22, "sheet_bonds_opened": ["S–S from 2.07 to 3.23 Å", "S–S from 2.07 to 3.23 Å"], "largest_move_of_a_sheet_atom_A": 0.58, "cell_moment_muB": {"r²SCAN+rVV10": 2.0, "HSE06+rVV10": 0.0, "rev-vdW-DF2": 0.0, "RPBE": 1.85}, "highest_filled_and_lowest_empty_level_from_the_upper_vacuum_eV": {"r²SCAN+rVV10": [-5.67, -5.52], "HSE06+rVV10": [-5.99, -5.46]}, "energy_of_bending_the_sheet_alone_eV": 4.24}, "path": {"about": "From above to below, in r²SCAN+rVV10, without the finer mesh. Energies count from the landing from above, and the images' include the smearing's entropy.", "steps": [{"minimum_eV": 0.0, "height_A": 3.24, "nearest_neighbours_A": {"S": [2.79, 2.79, 2.81, 2.81]}}, {"hop": "climbed", "top_eV": 4.73, "images_height_A": [3.24, 2.77, 1.63, 0.69, 0.0, -0.7, -1.7, -2.8, -3.24], "images_eV": [0.0, 1.02, 3.79, 4.48, 4.73, 4.47, 3.7, 0.92, 0.0], "images_cell_moment_muB": [2.0, 2.0, 2.0, 2.0, 2.0, 2.0, 2.0, 2.0, 2.0]}, {"minimum_eV": 0.0, "height_A": -3.24, "nearest_neighbours_A": {"S": [2.79, 2.79, 2.81, 2.81]}}], "crosses_this_far_from_the_axis_A": 0.5}, "structures": {"about": "Cartesian positions in Å, from r²SCAN+rVV10, of the guest and of 24 of the sheet's atoms about its way.", "cell": [[16.932, 0.0, 0.0], [0.0, 20.971, 0.0], [0.0, 0.0, 17.0]], "empty": ["Mo -0.55 2.23 0.00", "S -1.19 3.98 1.54", "S -1.19 3.98 -1.54", "S -1.87 1.04 1.67", "S -1.87 1.04 -1.67", "S 1.22 1.80 1.53", "S 1.22 1.80 -1.53", "Mo 2.41 3.28 0.00", "Mo -0.55 -2.23 0.00", "S 1.22 -1.80 1.53", "S 1.22 -1.80 -1.53", "S -1.87 -1.04 1.67", "S -1.87 -1.04 -1.67", "S -1.19 -3.98 1.54", "S -1.19 -3.98 -1.54", "S -4.79 0.00 1.56", "S -4.79 0.00 -1.56", "Mo 2.41 -3.28 0.00", "S -4.27 3.06 1.59", "Mo -3.67 1.41 0.00", "Mo 1.90 0.00 0.00", "S 3.68 0.00 1.56", "S 3.68 0.00 -1.56", "Mo -3.67 -1.41 0.00"], "landing_from_above": ["Sr 0.09 0.00 3.32", "Mo -0.60 2.38 0.09", "S -1.21 4.15 1.58", "S -1.21 4.04 -1.53", "S -1.85 1.21 1.68", "S -1.82 1.06 -1.54", "S 1.26 1.85 1.58", "S 1.22 1.76 -1.40", "Mo 2.42 3.32 0.04", "Mo -0.60 -2.38 0.08", "S 1.26 -1.85 1.58", "S 1.22 -1.76 -1.40", "S -1.85 -1.21 1.68", "S -1.82 -1.06 -1.54", "S -1.21 -4.15 1.58", "S -1.21 -4.04 -1.54", "S -4.73 0.00 1.64", "S -4.72 0.00 -1.52", "Mo 2.42 -3.32 0.04", "S -4.28 3.11 1.62", "Mo -3.66 1.43 0.06", "Mo 2.01 0.00 0.10", "S 3.76 0.00 1.66", "S 3.72 0.00 -1.51", "Mo -3.66 -1.43 0.06"], "top_of_the_path": ["Sr -0.52 0.00 0.00", "Mo -0.64 2.77 0.00", "S -1.23 4.42 1.58", "S -1.23 4.42 -1.58", "S -1.89 1.62 1.66", "S -1.89 1.62 -1.66", "S 1.24 1.86 1.48", "S 1.24 1.86 -1.48", "Mo 2.45 3.36 0.00", "Mo -0.64 -2.77 0.00", "S 1.24 -1.86 1.48", "S 1.24 -1.86 -1.48", "S -1.89 -1.62 1.66", "S -1.89 -1.62 -1.66", "S -1.23 -4.42 1.58", "S -1.23 -4.42 -1.58", "S -4.58 0.00 1.55", "S -4.58 0.00 -1.55", "Mo 2.45 -3.36 0.00", "S -4.33 3.20 1.57", "Mo -3.60 1.57 0.00", "Mo 2.25 0.00 0.00", "S 3.85 0.00 1.65", "S 3.85 0.00 -1.65", "Mo -3.60 -1.57 0.00"]}, "run_times": ["relaxation with r²SCAN+rVV10 in our DFT code (3 atoms): 6 s on 8 vCPUs (AMD EPYC).", "starting structures, relaxed by the learned potential PET-MAD-S 1.6 (120 atoms): 83 s on 4 vCPUs (AMD EPYC).", "relaxation with r²SCAN+rVV10 in our DFT code (120 atoms): 51 s on 16 vCPUs (AMD EPYC).", "r²SCAN+rVV10 relaxations in our DFT code, with searches for lower electronic states, 7 runs (120 to 121 atoms): 254 to 1,820 s each on 16 vCPUs (AMD EPYC, AMD EPYC 9755, Intel Xeon).", "a search for resting places and paths, by the learned potential PET-MAD-S 1.6 (121 atoms): 1,491 s on 8 vCPUs (AMD EPYC).", "r²SCAN+rVV10 climbing elastic band in our DFT code, with a search for lower electronic states at its top (121 atoms): 5,346 s on 16 vCPUs (AMD EPYC 9755).", "single points in our DFT code, with searches for lower electronic states, by r²SCAN+rVV10, rev-vdW-DF2, RPBE, 4 runs (1 to 121 atoms): 79 to 2,060 s each on 16 vCPUs (AMD EPYC, Intel Xeon).", "HSE06+rVV10 single point in our DFT code, started from r²SCAN+rVV10's, with searches for lower electronic states, 2 runs (121 atoms): 90 to 238 s each on one H100.", "single points in our DFT code, with searches for lower electronic states, by r²SCAN+rVV10 (120 atoms): 634 s on 16 vCPUs (AMD EPYC).", "HSE06+rVV10 single point in our DFT code, started from r²SCAN+rVV10's, with searches for lower electronic states, 2 runs (1 to 120 atoms): 13 to 134 s each on one H200.", "r²SCAN+rVV10 relaxation of the solid metal in our DFT code (1 atoms): 110 s on 8 vCPUs (AMD EPYC)."]}